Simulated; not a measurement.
{"formula": "TlMnAuCl6", "space_group": "C2", "property": "magnetic ground state among collinear orders", "method": {"name": "r²SCAN+U+rVV10 (U = 1.7 eV on Mn)", "program": "dft", "known_error": "On oxides and halides with a U in our tests, it told rightly whether a magnet has a net moment or is an antiferromagnet in 158 of 184, missed measured ordered moments by 0.3 μB on average, and gave an order to 10 of 11 that really have none. Its competing phases and elements may have used any of our builds. Put on one zero, their energies agreed within 0.13 meV per atom in nine of ten, but about one magnetic run in fifty ended in another state."}, "notes": ["The moments are spins alone, and a site's is that within a sphere whose radius is about 0.4 of its atom's shortest bond.", "The values with spin–orbit coupling rest on a further run, with no atom moved and the spins started along c. All the others leave it out.", "In our tests on five chlorides and bromides, the gap in r²SCAN with a U was up to 1.5 eV too narrow."], "caution": "Some of these results are doubtful; see the notes after them.", "structure": {"cell": {"a": 7.008, "b": 10.497, "c": 6.997, "beta": 96.88}, "sites": [["Tl", "2a", 0, 0, 0], ["Mn", "2b", 0, 0.3135, 0.5], ["Au", "2b", 0, 0.677, 0.5], ["Cl", "4c", 0.1412, 0.5164, 0.693], ["Cl", "4c", 0.1678, 0.1997, 0.7624], ["Cl", "4c", 0.1822, 0.8302, 0.6779]], "relaxed_in": "r²SCAN+U+rVV10 (U = 1.7 eV on Mn)", "starting_structure": "a calculated one from the Alexandria database"}, "values": {"magnetic_order": "antiferromagnetic", "kind_of_order_is_decided_in_this_method": false, "net_moment_μB_per_formula_unit": 0.0, "site_moments_μB": {"Mn": [4.38, -4.38]}, "with_spin_orbit": {"sizes_of_spin_moments_μB": {"Mn": 4.38}}, "without_it_on_the_same_k_points": {"sizes_of_spin_moments_μB": {"Mn": 4.38}}, "list_of_orders": [{"order": "the ground state's order (spins opposed in none of the Mn–Mn pairs at 6.31 Å and half at 7.00 Å)", "energy_meV_per_magnetic_atom": -0.5}, {"order": "spins opposed in half of the Mn–Mn pairs at 6.31 Å and all at 7.00 Å", "energy_meV_per_magnetic_atom": -0.4}, {"order": "spins opposed in all of the Mn–Mn pairs at 6.31 Å and half at 7.00 Å", "energy_meV_per_magnetic_atom": -0.4}, {"order": "spins opposed in half of the Mn–Mn pairs at 6.31 Å and half at 7.00 Å", "energy_meV_per_magnetic_atom": -0.3}, {"order": "parallel spins", "energy_meV_per_magnetic_atom": 0}]}, "ground_state": {"method": "r²SCAN+U+rVV10", "program": "dft", "energy_above_hull_meV_per_atom": 86}, "notes_on_the_results": {"notes": ["By their coarse meshes of k-points, the list's energies can be several meV off.", "The lowest orders that were compared lie within 1 meV per magnetic atom of each other, so in this method the crystal would order only below about 10 K, if at all, unless other pairs of spins couple more strongly.", "The magnetic order is undecided, since the lowest states are too close to rank with confidence. One of them has a net moment of 5.0 μB per formula unit, and the values are for another. Spins are parallel out to 6.31 Å, and opposed in half of the Mn–Mn pairs at 7.00 Å and in all at 9.11 Å. The spins form alternating (001) layers, 6.9 Å apart. With its spins parallel, the net moment is 5.00 μB per formula unit, which counts the spin outside the spheres too.", "This is the lowest state found from six collinear starts. The list's distances and energies, per Mn, are from rougher runs with fewer k-points, on the structure relaxed from parallel spins. With the full k-points, and relaxed only where that promised a gain, this state lies 0.5 meV per Mn below parallel spins. Relaxing this order promised next to no gain, so its structure is the one to which the parallel start relaxed. The gap depends on the order: in r²SCAN+U+rVV10 and on the same k-points, another state, with a net moment of 5.0 μB per formula unit, has a gap that is 0.19 eV narrower. The list leaves out further states, from −0.2 up."]}}